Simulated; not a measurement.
{"formula": "HgP2", "space_group": "Pna2_1", "property": "quasiparticle band gap", "method": {"name": "G₀W₀ from r²SCAN, without phonons or spin–orbit coupling, but for the values that name the coupling", "program": "dft", "known_error": "In our tests on 16 semiconductors with heavy atoms, none an oxide, G₀W₀ from r²SCAN missed the measured band gap by 0.2 eV on average without spin–orbit coupling, and by 0.13 with it."}, "notes": ["For the gap with spin–orbit coupling, each band edge is moved as the coupling moves it in r²SCAN.", "The DFT code gives the quasiparticle levels, and our own scripts extrapolate them in plane waves and k-points and interpolate them onto a denser mesh of k-points.", "Coordinates of k are in the reciprocal axes of the conventional cell."], "caution": "Some of these results are doubtful; see the notes after them.", "values": {"band_gap_eV": 1.83, "gap_type": "indirect", "valence_top_at": "near k = (0, 0, 0.25)", "conduction_bottom_at": "near k = (0.5, 0.5, 0.47)", "least_direct_gap_eV": 1.95, "least_direct_gap_at": "near k = (0.5, 0.5, 0.47)", "numerical_error_eV": 0.05, "quasiparticle_weight_at_valence_top": 0.77, "quasiparticle_weight_at_conduction_bottom": 0.78, "gap_between_the_same_states_in_r²SCAN_eV": 1.46, "gap_between_the_same_states_with_bare_exchange_eV": 6.4, "band_gap_with_spin_orbit_eV": 1.83, "least_direct_gap_with_spin_orbit_eV": 1.96}, "structure": {"cell": {"a": 9.863, "b": 5.447, "c": 5.154}, "sites": [["Hg", "4a", 0.1582, 0.1092, 0], ["P", "4a", 0.0082, 0.7289, 0.1547], ["P", "4a", 0.1195, 0.437, 0.3492]], "relaxed_in": "r²SCAN", "starting_structure": "a calculated one from the Open Quantum Materials Database"}, "ground_state": {"method": "r²SCAN", "program": "dft", "energy_above_hull_meV_per_atom": 0, "band_gap_eV": 1.45, "band_gap_with_spin_orbit_eV": 1.47, "magnetic_order": "none"}, "notes_on_the_results": {"notes": ["In r²SCAN the valence-band top is at Γ, where G₀W₀'s band is too near its own top to tell which is higher.", "On 64 k-points, with the screening and the empty bands cut off at 100 eV, G₀W₀'s gap is an unconverged 1.86 eV. Extrapolating the mesh, from 18 and 64 points, changes that by 0.00 eV. Extrapolating the basis, by runs with harder PAW files and cutoffs of up to 260 eV on a coarser mesh, and by a remainder that is fitted to higher cutoffs in small cells, changes it by −0.03 eV. The numerical error is about ±0.05 eV, mostly from the basis.", "Spin–orbit coupling changes r²SCAN's gap by under 0.02 eV."]}, "run_times": {"this_property": ["G₀W₀@r²SCAN quasiparticle energies with their ground state, 4 runs (12 atoms): from 19 s (4 k-points, 689 bands, 100 eV screening cutoff) to 98 s (4 k-points, 1,393 bands, 165 eV screening cutoff) on 4 vCPUs (AMD EPYC), summing to 3.9 min.", "G₀W₀@r²SCAN quasiparticle energies with their ground state, 2 runs (12 atoms): 74 s (4 k-points, 2,696 bands, 260 eV screening cutoff) and 2.5 min (64 k-points, 689 bands, 100 eV screening cutoff) on 16 vCPUs (AMD EPYC).", "r²SCAN single point with band energies, 2 runs (12 atoms, 36 k-points): 12 s (bands at 4 k-points) and 15 s (bands at 19 k-points) on 4 vCPUs (AMD EPYC).", "r²SCAN+SOC single point with band energies (12 atoms, 36 k-points, with a search for the band edges over many further k-points): 26 s on 16 vCPUs (AMD EPYC).", "Together these used 84 vCPU-minutes."]}}